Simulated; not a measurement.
{"formula": "Na6O(SO4)2", "space_group": "Fm-3m", "property": "orbital make-up of the electronic states", "method": {"name": "r²SCAN, with Löwdin's projections of the states", "program": "our DFT code", "known_error": "In our tests on 61 crystals, our DFT code and VASP agreed within 0.05 eV on a centre and 1 point on a share nine times in ten, but another choice of orbitals often changes a share by 10 to 60% of itself, and typically moves a centre by 0.1 eV, or by 0.3 for an early metal's d and 0.7 for a metal's p."}, "notes": ["Our DFT code projects the states on free atoms' orbitals, made orthogonal by Löwdin's method, and our own script averages over energy, so counts and shares are approximate.", "A shell's centre is the mean energy of the middle 80% of its filled states, over all its element's atoms, and its marks are the means around their 10% and 90% points. Its count includes its share of the bonds, so a formally empty shell has one too.", "What a shell has below the lowest energy that is counted, as in the 2s bands of N, O and F, is left out, so its count can be short.", "Energies are from the valence-band top, and states are counted down to −12 eV. A shell may have gaps between its marks, so its centre is a mean and needn't be a level. Weight in a distant band can pull a mark far out, and the centre too.", "The shares of the highest filled and the lowest empty state are means over any states that are degenerate with them. Those within 0.3 eV can differ, since a flatter band nearby can outweigh that state.", "The remaining notes are on the crystal's structure and ground state.", "The gap in r²SCAN is typically 20 to 30% too narrow, by our tests."], "caution": "Some of these results are doubtful; see the notes after them.", "values": {"filled_shells": {"S 3p": {"electrons_per_atom": 1.2, "centre_eV": -7.77, "lower_mark_eV": -8.1, "upper_mark_eV": -6.4}, "O 2p": {"electrons_per_atom": 5.0, "centre_eV": -4.04, "lower_mark_eV": -8.1, "upper_mark_eV": -0.7}}, "shares_within_0.3_eV_of_the_valence_band_top_percent": {"O 2p": 91, "the rest": 9}, "shares_within_0.3_eV_of_the_conduction_band_bottom_percent": {"O 2p": 3, "the rest": 97}, "shares_of_the_highest_filled_state_percent": {"O 2p": 92, "the rest": 8}, "shares_of_the_lowest_empty_state_percent": {"O 2p": 1, "the rest": 99}}, "structure": {"cell": {"a": 9.627}, "sites": [["Na", "24e", 0.2367, 0, 0], ["S", "8c", 0.25, 0.25, 0.25], ["O", "4a", 0, 0, 0], ["O", "32f", 0.3389, 0.3389, 0.3389]], "relaxed_in": "r²SCAN", "starting_structure": "a calculated one from the Materials Project"}, "ground_state": {"method": "r²SCAN", "program": "our DFT code", "energy_above_hull_meV_per_atom": 0, "magnetic_order": "none"}, "notes_on_the_results": {"notes": ["The rest of the states lies in shells that aren't named, such as most elements' outer s, or in no orbital, as between the atoms. At the conduction-band bottom it is so large that the named shells are a poor description. Most metals' empty p shells aren't projected on, so their neighbours' counts and shares take in part of that weight."]}, "run_times": {"this_property": ["Our DFT code, r²SCAN single point with density of states (17 atoms, 5×5×5 k-mesh, 10×10×10 k-mesh for the density of states): 7 s on 16 vCPUs (AMD EPYC)."]}}